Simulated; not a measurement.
{"formula": "Er2HfS5", "space_group": "Pnma", "property": "point defect", "of": {"defect": "Cl on S's site", "site": ["S", "8d", 0.0956, 0.036, 0.6598]}, "method": {"name": "r²SCAN supercell at one k-point, searched from several starting structures in PBEsol, corrected for its size, and set against HSE06's band edges", "program": "VASP 6.6.1, with our DFT code for the band edges and the permittivity, and pydefect 0.10.1 for the correction"}, "notes": ["Only the nearest neighbours are listed, so longer bonds may be left out.", "The remaining notes are on the crystal's structure and ground state.", "Er is calculated as trivalent, with its 4f electrons held in the core, so their moment and levels are left out. Its PAW file is pslibrary's, regenerated with an added f projector that was set by agreement with VASP.", "The gap in r²SCAN is typically 20 to 30% too narrow, by our tests.", "The ground state's values with spin–orbit coupling are our DFT code's without it, plus the changes that VASP finds in r²SCAN, since our DFT code can't add it with our PAW files that hold 4f electrons in the core."], "caution": "Some of these results are doubtful; see the notes after them.", "structure": {"cell": {"a": 11.498, "b": 7.657, "c": 7.207}, "sites": [["Er", "8d", 0.1793, 0.003, 0.0191], ["Hf", "4c", 0.4951, 0.25, 0.0757], ["S", "4c", 0.2078, 0.25, 0.3081], ["S", "4c", 0.3193, 0.25, 0.8299], ["S", "4c", 0.497, 0.25, 0.4485], ["S", "8d", 0.0956, 0.036, 0.6598]], "relaxed_in": "r²SCAN", "starting_structure": "a calculated one from the Materials Project"}, "values": {"host_band_gap_eV": 2.08, "stable_charges": [1, 0], "transition_levels": [{"charges": "+1/0", "above_valence_band_eV": 2.05, "below_conduction_band_eV": 0.03, "kind": "shallow donor"}], "formation_energy_with_fermi_level_at_valence_band_top_eV": {"+1": -1.13, "0": 0.91}, "formation_energy_with_fermi_level_in_mid_gap_eV": -0.09, "growth_for_these_energies": {"favours_the_defect": "most", "chemical_potentials_from_elements_at_0_K_eV": {"Cl": -2.51, "S": -1.93}, "in_equilibrium_with": ["the phases into which the crystal would decompose, in its place", "solid Er₂S₃ (structure by analogy)", "solid HfS₂ from the Materials Project", "solid ErSCl from the Materials Project", "solid ErHf₄S₈ (structure by analogy)"]}}, "ground_state": {"method": "r²SCAN", "program": "our DFT code", "energy_above_hull_meV_per_atom": 25, "magnetic_order_without_4f_moments": "none"}, "notes_on_the_results": {"notes": ["Charges from +1 to −1 were calculated, in a supercell of 64 atoms whose images lie 10.5 Å apart. There, at one mean-value k-point, away from Γ, VASP relaxed twelve defect structures with PBEsol, and then, with r²SCAN, the best at each charge that the defect held. A relaxation stops, often at its first step in the second functional, once it is predicted to gain under 4 meV more in the first or 8 meV in the second, and that gain is counted. One that runs out of steps may have up to 50 meV left. The size correction (after Kumagai and Oba) uses a static permittivity of 16.8 to 19.1 by axis. Of three sites it is on the one that is lowest at a charge of +1, by 0.02 and 0.38 eV in PBEsol. Its other charges were started only there, and on another site its levels may differ. Of the four sites that S has, only three were calculated.", "Aligned by the mean electrostatic potential, HSE06's valence-band top lies 0.35 eV below r²SCAN's, and its conduction-band bottom 0.12 eV above r²SCAN's, whose gap is 1.60 eV with the supercell's settings. These values leave out spin–orbit coupling, which narrows the ground state's gap by 0.05 eV. The 4f electrons of Er are held in the core, so any band edge, level or trapping that they would bring is left out. Unless it is said below, a deep level stays put while those edges move, so its depth changes by that edge's shift.", "The level (+1/0) is shallow: no deeper state of its electron was found by a search that began in PBEsol, and a hydrogen-like model with a calculated band mass of 0.7 free-electron masses binds it by roughly 0.03 eV.", "At a charge of +1, it has 2 Hf at 2.59 to 2.75 Å, 2 Er at 2.88 Å and 1 S at 3.15 Å, where S had 2 Hf at 2.50 to 2.63 Å, 2 Er at 2.78 Å and 1 S at 3.20 Å.", "These energies put the crystal 25 meV per atom above its competing phases of other formulas, which is within the functional's error, so it is taken as level with them, which narrows the chemical potentials' range or fixes them.", "At a charge of −1 the extra electrons spread widely from each of the search's usual starting structures that settled in PBEsol, whose conduction band lies too low. So four distorted starting structures were relaxed again at a k-point where that band lies 0.36 eV higher. None gave a settled structure with those electrons localised in the gap. A DX centre isn't ruled out.", "Cl₂ is taken as no richer than at 1000 K and 1 bar, and all else is at 0 K. With the Fermi level less than 1.13 eV above the valence-band top its energy is below zero, so it would form until it had pushed the Fermi level back."], "on_the_method": {"known_error": "Twenty donors' levels were 0.15 eV from measured ones on average, but the seven deeper than 0.1 eV were 0.4 off and the worst 1.4; formation energies were 0.5 eV off for Schottky and Frenkel pairs, nearly all in halides, and a like calculation of neutral oxygen vacancies was 0.8 eV off."}}, "run_times": {"this_property": ["Our DFT code, r²SCAN single point (32 atoms, 18 k-points): 33 s on 4 vCPUs (Intel Xeon).", "Our DFT code, HSE06 single point (32 atoms, 18 k-points): 3.0 min on 32 vCPUs (Intel Xeon).", "Our DFT code, r²SCAN single point with band energies (32 atoms, 32 k-points, bands at 4 k-points): 16 s on 16 vCPUs (AMD EPYC).", "Our DFT code, r²SCAN DFPT Γ-point phonons, permittivity and Born charges with their ground state (32 atoms, 24 k-points, 144-point k-mesh for the field's response in a reduced basis): 31 min on 16 vCPUs (AMD EPYC).", "pydefect, finite-size charge corrections, 11 runs: 2 to 3 s each on 4 vCPUs (AMD EPYC), summing to 29 s.", "Its runs, timed or not, include those on the perfect crystal, and any on an element, but not those behind its hull of competing phases."]}}